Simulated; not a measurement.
{"formula": "Mg2RhIrSn4", "space_group": "Amm2", "property": "optical response and colour of a metal", "method": {"name": "r²SCAN", "program": "dft", "known_error": "In our tests on 21 metals, its reflectance near 633 nm missed the measured one by 4 percentage points in the median, but by 19 to 28 in copper, TiN and AuAl₂, and in an earlier test by 38 in VN."}, "notes": ["The spectrum is that of independent particles, without local fields or spin–orbit coupling. The free electrons' damping isn't calculated, but taken as 0.1 eV. The transitions between bands are smeared by 0.1 eV, and their lifetimes, which would smooth peaks and dips, are left out.", "A reflectance is a flat surface's at normal incidence, and the colour is that of its mirror reflection in daylight. They and ε are means over polarisations. The film is free-standing and has that mean ε, and the sunlight is AM1.5G. The sphere is far smaller than the wavelength, and a value for a range is a mean over photon energy.", "The lowest plasmon is taken as the first energy at which ε₁ rises through zero with an ε₂ under 2, or under 5 if that zero is sharp. The strongest peak of energy loss can lie far higher. Over 8 eV ε₁ often grazes zero, so the plasmon can be many eV wide, and another zero could have counted. Its energy hasn't been tested against measurement.", "The remaining notes are on the crystal's structure and ground state.", "r²SCAN puts grey tin, the reference for Sn, about 0.1 eV per atom too far below white tin, the metal (against the real difference in Mehl et al., arXiv:2010.07168). So a metal's formation energy can be about 0.1 eV too high for each Sn atom, as our fit to measured intermetallics also finds, with a wide scatter. That changes its energy above the hull only where elemental Sn is a competing phase."], "structure": {"cell": {"a": 8.13, "b": 4.069, "c": 9.849}, "sites": [["Mg", "2a", 0, 0, 0], ["Mg", "2b", 0.5, 0, 0.1363], ["Rh", "2a", 0, 0, 0.284], ["Ir", "2b", 0.5, 0, 0.8507], ["Sn", "4c", 0.2031, 0, 0.7098], ["Sn", "4c", 0.2955, 0, 0.4246]], "relaxed_in": "r²SCAN", "starting_structure": "a calculated one from the Open Quantum Materials Database"}, "values": {"unscreened_plasma_energy_of_free_electrons_eV": 4.16, "least_unscreened_plasma_energy_over_polarisations_eV": 3.54, "polarisation_of_plasmon_and_onset": "along a", "lowest_plasmon_eV": 15.52, "interband_onset_eV": null, "reflectance_percent": {"450 nm": 48, "550 nm": 51, "633 nm": 55, "650 nm": 55}, "permittivity_at_633_nm": {"ε1": 3.5, "ε2": 24}, "interband_ε2": {"0.5 eV": 31, "0.75 eV": 24, "1 eV": 16, "1.25 eV": 18, "1.5 eV": 22, "2 eV": 23, "3 eV": 17, "5 eV": 11}, "colour_CIELAB": {"L*": 77, "a*": 0, "b*": 3, "C*": 3}, "sunlight_absorbed_by_an_opaque_piece_percent": 46, "daylight_through_a_10_nm_film_percent": 22, "width_of_hyperbolic_range_eV": 0.0, "absorption_of_a_small_sphere_in_water_um2_per_um3": {"400 to 700 nm": 13, "700 to 1350 nm": 5.0}, "mean_interband_ε2_from_800_to_2500_nm": 21}, "ground_state": {"method": "r²SCAN", "program": "dft", "energy_above_hull_meV_per_atom": 7, "magnetic_order": "none"}, "notes_on_the_results": {"notes": ["The free electrons' plasma energy is 4.16 eV (4.6 along a, 4.3 along b and 3.5 along c). The plasmon is given for light polarised along a, where the crystal conducts best. That polarisation's ε₁ first rises through zero at 1.41 eV, but with an ε₂ of 16 that is too damped to count as a plasmon. The lowest zero that is sharp, or has little loss, is the plasmon at 15.52 eV.", "Up to 8 eV, the mean ε₂ of the transitions between bands has a local peak of 25 at 1.8 eV. For light polarised along a, the ε₂ of the transitions between bands is already over 1 at 0.3 eV, the lowest energy that is looked at, so no onset is given. A clear window, in which it stays under 1 just above the plasmon, is looked for only where the plasmon lies under 5 eV.", "At 633 nm, by axis, ε is −0.45 + 19i along a, 2.5 + 23i along b and 8.5 + 31i along c. Depending on the polarisation, it reflects 53% along a, 54% along b and 57% along c, a contrast of 4 points.", "The absorption of a small sphere of it in water has no strong, clear peak between 0.5 and 5 eV, but rises to 52 μm² per μm³ by 5 eV. The sphere's plasmon needs ε₁ near −3.5 and a small ε₂.", "From 2.96 eV to 4.18 eV, ε₁ is negative for one polarisation and positive for another, and that is the widest of several such stretches. But to count as hyperbolic it has to be larger in size than ε₂ in both, and no such range is 0.05 eV wide. Within that stretch it comes nearest at 3.70 eV, where ε is 3.8 + 14i along a, −1.8 + 14i along b and −3.4 + 13i along c."]}, "run_times": {"this_property": ["r²SCAN single point with independent-particle optics (8 atoms, 432 k-points, 216-point k-mesh for the optics, 113 bands, k·p interpolation between the k-points): 1.9 min on 4 vCPUs (AMD EPYC)."]}}